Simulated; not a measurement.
{"formula": "Ta5Mo4Fe", "space_group": "P4/mmm", "property": "plasma frequency and Fermi velocity", "method": {"name": "r²SCAN", "program": "The DFT code and BoltzTraP2 26.3.1", "known_error": "In our tests on 28 metals, its plasma frequencies missed the measured ones by 13% in the median and were mostly too high, most of all in the magnets Fe and FeSn, at 1.7 and 2.6 times the measured."}, "notes": ["BoltzTraP2 interpolated the bands from 1113 irreducible k-points. The sums over the Fermi surface are at 300 K, without spin–orbit coupling. The plasma frequency is Drude's, unscreened. All electrons are taken to have one mean free path λ, which isn't calculated. Correlations that make electrons heavier are left out.", "These are the figures of the magnetic order that is given, and can change much with that order.", "The remaining notes are on the crystal's structure and ground state.", "r²SCAN puts the magnetic metals Cr, Fe and Co too low in energy beside many of their compounds, so one that has been made can seem unstable, most of all where that element is among its competing phases.", "r²SCAN can give a metal moments that are too large, or that the real one lacks, and can choose the wrong order."], "caution": "The crystal's structure or ground state is in some doubt; see the notes after the results.", "structure": {"cell": {"a": 3.199, "c": 15.869}, "sites": [["Ta", "1a", 0, 0, 0], ["Ta", "2g", 0, 0, 0.2039], ["Ta", "2g", 0, 0, 0.4051], ["Mo", "2h", 0.5, 0.5, 0.1016], ["Mo", "2h", 0.5, 0.5, 0.3057], ["Fe", "1d", 0.5, 0.5, 0.5]], "relaxed_in": "r²SCAN", "starting_structure": "a calculated one from the Alexandria database"}, "values": {"plasma_frequency_eV": 5.35, "rms_fermi_velocity_1e5_m_per_s": 5.83, "resistivity_times_mean_free_path_1e-16_ohm_m2": 10.8, "lowest_plasma_frequency_eV": 3.5, "highest_plasma_frequency_eV": 6.07, "resistivity_times_mean_free_path_along_best_axis_1e-16_ohm_m2": 8.42, "resistivity_times_mean_free_path_along_worst_axis_1e-16_ohm_m2": 24.0}, "ground_state": {"method": "r²SCAN", "program": "dft", "energy_above_hull_meV_per_atom": 19, "magnetic_order": "antiferromagnetic", "kind_of_order_is_decided_in_this_method": false}, "notes_on_the_results": {"notes": ["The plasma frequency is 6.07 eV in the ab plane and 3.50 along c, with a root mean square of 5.35. On their own k-mesh, these sums have 0.52 states per eV and atom at the Fermi level.", "The resistivity times λ is 8.42 × 10⁻¹⁶ Ω m² in the ab plane and 24.0 along c, with a harmonic mean of 10.8.", "The remaining notes are on the crystal's structure and ground state.", "The magnetic order is undecided, since the lowest states are too close to rank with confidence."]}, "run_times": {"this_property": ["r²SCAN single point with band energies, 11 runs (20 atoms, 256 k-points, spin-polarised): from 51 s (bands at 36 k-points) to 2.0 min (bands at 320 k-points) on 16 vCPUs (AMD EPYC), summing to 18 min.", "BoltzTraP2, band interpolation and Boltzmann transport, 4 runs (20 atoms, 52 bands): from 9 s (36 irreducible k-points) to 32 s (1,113 irreducible k-points) on 4 vCPUs (AMD EPYC), summing to 64 s.", "Together these used 4.8 vCPU-hours."]}}